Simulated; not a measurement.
{"formula": "Y3IrIn3Ge2", "space_group": "P-62m", "property": "electric field gradients and quadrupole couplings", "method": {"name": "r²SCAN", "program": "dft", "known_error": "These runs use's own PAW data, which differ from the ground state's."}, "notes": ["The gradients are for atoms at rest. Vzz is the tensor's principal value of largest size. A coupling is the size of eQVzz/h, for the isotope's tabulated quadrupole moment Q (Stone, IAEA, INDC(NDS)-0833, 2021).", "Spin–orbit coupling is left out, which can move the gradients at and beside Ir and In. In our tests it moved some heavy elements' by next to nothing, and Bi's in Bi₂Se₃ by over half."], "caution": "Some of these results are doubtful; see the notes after them.", "structure": {"cell": {"a": 7.273, "c": 4.321}, "sites": [["Y", "3f", 0.4046, 0, 0], ["Ir", "1a", 0, 0, 0], ["In", "3g", 0.7572, 0, 0.5], ["Ge", "2d", "1/3", "2/3", 0.5]], "relaxed_in": "r²SCAN", "starting_structure": "a calculated one from the Alexandria database"}, "values": {"sites": {"Y": {"Vzz_1e21_V_per_m2": 2.76, "asymmetry": 0.88}, "Ir": {"Vzz_1e21_V_per_m2": 5.87, "asymmetry": 0.0, "Vzz_axis": "along c", "isotope": "191Ir", "quadrupole_coupling_size_MHz": 116, "highest_NQR_line_MHz": 57.9}, "In": {"Vzz_1e21_V_per_m2": -16.3, "asymmetry": 0.35, "isotope": "115In", "quadrupole_coupling_size_MHz": 305, "highest_NQR_line_MHz": 50.3}, "Ge": {"Vzz_1e21_V_per_m2": -9.42, "asymmetry": 0.0, "isotope": "73Ge", "quadrupole_coupling_size_MHz": 44.6, "highest_NQR_line_MHz": 7.44}}}, "ground_state": {"method": "r²SCAN", "program": "dft", "energy_above_hull_meV_per_atom": 0, "magnetic_order": "none"}, "notes_on_the_results": {"notes": ["By Löwdin's projections in the DFT code, Ir's d orbitals hold 8.13 electrons, and dxy + dx²−y² − (dxz + dyz)/2 − dz² is +0.12, with z along the axis of Vzz. These counts move charge from anions to cations, so they compare only between sites with like neighbours, and to about 0.03 electron. A positive imbalance makes Vzz more positive, but uneven p orbitals, which aren't counted, often outweigh it.", "The gradient at Ir is less sure than the known error says.", "At Y, In and Ge, a coarser mesh of k-points may change the gradient by up to a quarter, or by 0.04 × 10²¹ V/m² where it is small.", "Where the asymmetry is near 1, Vzz's sign and axis say little."]}, "run_times": {"this_property": ["r²SCAN single point with electric field gradients (9 atoms, 2,299 k-points): 56 s on 4 vCPUs (Intel Xeon).", "r²SCAN single point with electric field gradients on a coarser k-mesh as a check (9 atoms, 1,215 k-points): 50 s on 4 vCPUs (Intel Xeon).", "r²SCAN single point (9 atoms, 588 k-points): 38 s on 4 vCPUs (AMD EPYC).", "Together these used 9.6 vCPU-minutes."]}}